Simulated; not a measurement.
{"formula": "Ni14IrSn", "space_group": "Amm2", "property": "Mössbauer parameters", "of": {"nucleus": "119Sn"}, "method": {"name": "r²SCAN", "program": "dft", "known_error": "In our tests its isomer shifts missed 27 measured ones by 0.12 mm/s on average, and its splittings were typically a quarter off, and too large for tin(II)."}, "notes": ["The parameters are for atoms at rest. Velocities are for the γ ray of 23.87 keV. The splitting has the sign of eQVzz, for the excited level's tabulated quadrupole moment Q of −132 mb (Stone, IAEA, INDC(NDS)-0833, 2021).", "The hyperfine field rests on the calculated magnetic order, leaves out its orbital and dipolar parts, and isn't given as a value. At Sb in Pd₂MnSb it was 15% too large (Phys. Rev. C 13, OSTI 7362589).", "The isomer shift is against CaSnO₃ or SnO₂, from the density at the nucleus by a straight line that is fitted to the measured shifts of 27 sites. How well it ranks similar crystals hasn't been tested.", "Spin–orbit coupling is left out, which can move the gradients at and beside Ir and Sn. In our tests it moved some heavy elements' by next to nothing, and Bi's in Bi₂Se₃ by over half.", "The gradients are those of the magnetic state, whose order, uneven filling of the orbitals or slight distortion can give a site a gradient or an asymmetry that the structure's symmetry forbids.", "The remaining notes are on the crystal's structure and ground state.", "r²SCAN can give a metal moments that are too large, or that the real one lacks, and can choose the wrong order."], "values": {"sites": {"Sn": {"isomer_shift_mm_per_s": 1.3, "quadrupole_splitting_mm_per_s": 0.88, "Vzz_1e21_V_per_m2": -10.2, "asymmetry": 0.5, "Vzz_axis": "along b (towards a neighbouring Ir)", "contact_hyperfine_field_T": null}}}, "structure": {"cell": {"a": 8.213, "b": 5.095, "c": 8.756}, "sites": [["Ni", "2a", 0, 0, 0.0016], ["Ni", "2a", 0, 0, 0.5], ["Ni", "4c", 0.2391, 0, 0.6652], ["Ni", "4c", 0.2453, 0, 0.1667], ["Ni", "4d", 0, 0.2481, 0.2493], ["Ni", "4e", 0.5, 0.2499, 0.0849], ["Ni", "8f", 0.2383, 0.2475, 0.4195], ["Ir", "2b", 0.5, 0, 0.3345], ["Sn", "2b", 0.5, 0, 0.8347]], "relaxed_in": "r²SCAN", "starting_structure": "a calculated one from the Alexandria database"}, "ground_state": {"method": "r²SCAN", "program": "dft", "energy_above_hull_meV_per_atom": 81, "magnetic_order": "ferromagnetic"}, "notes_on_the_results": {"notes": ["At Sn the calculation gives a contact hyperfine field of +22.5 T, counted as positive along the crystal's net spin moment.", "By Löwdin's projections, Sn's valence shell holds 1.39 s and 3.17 p electrons, of which the p orbital along the axis of Vzz holds 1.06 electrons, and the two across it 1.06 each on average. These counts move charge from anions to cations, so they compare only between sites with like neighbours, and to about 0.03 electron. In our tests an imbalance of under 0.2 electron followed the gradient poorly. In a few test crystals an s electron was worth about +3.6 mm/s of shift, and a p electron −0.4."]}, "run_times": {"this_property": ["r²SCAN single point with electric field gradients, 2 runs (16 atoms, spin-polarised): 5.1 min (500 k-points) and 6.8 min (1,024 k-points) on 16 vCPUs (Intel Xeon).", "r²SCAN single point (16 atoms, 1,200 k-points, spin-polarised): 11 min on 16 vCPUs (Intel Xeon).", "Together these used 6.1 vCPU-hours."]}}